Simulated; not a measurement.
{"formula": "Li3(NH3)12AsSe4", "space_group": "I-43m", "property": "refractive index and optical absorption", "method": {"name": "r²SCAN+rVV10 by independent particles, moved to HSE06's gap, without excitons, local fields, phonons or spin–orbit coupling", "program": "dft", "known_error": "In our tests on three crystals of molecules or rare-gas atoms the refractive index was 6 to 9% too high, partly because their relaxed cells are denser than the measured ones."}, "notes": ["The onsets rest on HSE06's gap, which is too narrow in such crystals, and leave out excitons, which lower a real edge and so take back much of that error, or reverse it. In our two tests, that gap lay 0.3 and 0.4 eV above the measured edge of absorption.", "The remaining notes are on the crystal's structure and ground state.", "In a crystal of molecules, the gap in r²SCAN+rVV10 was typically 35 to 45% narrower than by G₀W₀ in our tests."], "values": {"refractive_index_at_long_wavelengths": 1.81, "electronic_permittivity": 3.26, "refractive_index_at_589_nm": 1.87, "abbe_number": 16, "onset_of_direct_absorption_at_1_per_μm_eV": 3.49, "onset_above_band_gap_eV": 0.44, "onset_of_direct_absorption_at_10_per_μm_eV": 3.52, "direct_absorption_at_589_nm_per_μm": 0, "efficiency_of_an_ideal_solar_cell_0.5_μm_thick_by_direct_absorption_percent": 1.1}, "structure": {"cell": {"a": 10.242}, "sites": [["Li", "6b", 0, 0.5, 0.5], ["As", "2a", 0, 0, 0], ["N", "24g", 0.1203, 0.1203, 0.3867], ["H", "24g", 0.0918, 0.0918, 0.2954], ["H", "48h", 0.1081, 0.2188, 0.3892], ["Se", "8c", 0.3692, 0.3692, 0.3692]], "relaxed_in": "r²SCAN+rVV10", "starting_structure": "a calculated one from the Materials Project"}, "ground_state": {"method": "r²SCAN+rVV10", "program": "dft", "energy_above_hull_meV_per_atom": 0, "magnetic_order": "none"}, "notes_on_the_results": {"notes": ["Every transition is moved up by 0.72 eV, which makes the least direct gap 3.05 eV, as in HSE06. That is also its band gap.", "The transition across r²SCAN+rVV10's least direct gap, at P, is forbidden or nearly so: its Kane energy 2|p|²/m is under 0.01 eV. The first transition at that point whose mean Kane energy is 1 eV or more lies 1.93 eV higher.", "Direct absorption that is under 1 per μm, but can still matter in a thick piece, begins at the least direct gap of 3.05 eV.", "Up to 10 eV, the mean ε₂, smoothed by 0.1 eV, has 8 peaks, of which the lowest in energy and the most prominent are 2.2 at 3.6 eV, 3.9 at 5.0 eV, 3.7 at 6.8 eV and 4.1 at 8.4 eV.", "Sunlight (AM1.5G) offers 1.6 mA/cm² above the band gap of 3.05 eV, of which a film 500 nm thick on a mirror, with no reflection at its front, absorbs 0.4. With only the radiative loss of a perfect absorber with that gap, a film's efficiency would be 1.1%."]}, "run_times": {"this_property": ["HSE06 single point with band energies (56 atoms, 3×3×3 k-mesh, bands at 3 k-points): 38 s on 16 vCPUs (AMD EPYC).", "r²SCAN+rVV10 single point with independent-particle optics (56 atoms, 32 k-points, 225 bands, k·p interpolation between the k-points): 85 s on 4 vCPUs (Intel Xeon).", "r²SCAN+rVV10 single point with independent-particle optics (56 atoms, 32 k-points, 1 k-point for the optics, 72 empty bands): 22 s on 16 vCPUs (AMD EPYC).", "Together these used 22 vCPU-minutes."]}}